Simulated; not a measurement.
{"formula": "Li6UO6", "space_group": "R-3m", "property": "spin–orbit splittings at the band edges", "method": {"name": "r²SCAN with spin–orbit coupling", "program": "dft", "known_error": "In our tests on 11 semiconductors with no atom heavier than tellurium, r²SCAN's split-off energies were typically 5% under the measured ones (in Carrier and Wei, arXiv:cond-mat/0403409), while its gaps are usually too narrow, and its spin splittings have had only one test against measurement (Sakano et al., arXiv:1205.3005)."}, "notes": ["The bands, and so the gap, were made self-consistent with spin–orbit coupling, with no atom moved.", "The crystal has an inversion, which with time reversal keeps every level twofold, so no band's spins are split.", "Coordinates of k are in the reciprocal axes of the conventional cell.", "The remaining notes are on the crystal's structure and ground state.", "Where empty 5f levels set the gap, that in r²SCAN can be far narrower than a hybrid functional's, and we haven't tested it against measurement.", "With spin–orbit coupling a gap in r²SCAN is usually too narrow, so it needn't be nearer the real one than the gap without."], "values": {"r²SCAN_gap_without_the_coupling_eV": 2.39, "r²SCAN_gap_with_the_coupling_eV": 2.03, "valence_top_at": "zone-boundary point k = (0, 1, 0.5)", "conduction_bottom_at": "zone-boundary point k = (0, 1, 0.5)", "valence_spin_splitting_meV": 0, "valence_spin_splitting_coefficient_α_eV_Å": 0, "conduction_spin_splitting_meV": 0, "conduction_spin_splitting_coefficient_α_eV_Å": 0}, "structure": {"cell": {"a": 8.368, "c": 7.353}, "sites": [["Li", "18f", 0.3551, 0, 0], ["U", "3a", 0, 0, 0], ["O", "18h", 0.1241, 0.8759, 0.1456]], "relaxed_in": "r²SCAN", "starting_structure": "a calculated one from the Materials Project"}, "ground_state": {"method": "r²SCAN", "program": "dft", "energy_above_hull_meV_per_atom": 0, "magnetic_order": "none"}, "notes_on_the_results": {"notes": ["Without the coupling, neither edge is a threefold level that lies clear of the other bands, so no split-off energy is given."]}, "run_times": {"this_property": ["r²SCAN+SOC single point with band energies (13 atoms, 80 k-points, with a search for the band edges over many further k-points): 25 s on 16 vCPUs (AMD EPYC)."]}}